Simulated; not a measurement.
{"formula": "PuIr6Si4", "space_group": "P-6m2", "property": "Mössbauer parameters", "of": {"nucleus": "193Ir"}, "method": {"name": "r²SCAN", "program": "dft", "known_error": "These runs use the DFT code's usual PAW data, as the ground state did."}, "notes": ["The hyperfine field rests on the calculated magnetic order, leaves out its orbital and dipolar parts, which can be as large, and isn't given as a value. It has hardly been tested at this nucleus, and may be several times off.", "Spin–orbit coupling is left out, which can move the gradients at and beside Pu and Ir. In our tests it moved some heavy elements' by next to nothing, and Bi's in Bi₂Se₃ by over half.", "The gradients are those of the magnetic state, whose order, uneven filling of the orbitals or slight distortion can give a site a gradient or an asymmetry that the structure's symmetry forbids.", "A range runs over a site's atoms, which the magnetic state makes differ.", "The remaining notes are on the crystal's structure and ground state.", "A partly filled 5f shell has several states in r²SCAN, and a calculation can end in one that is up to 0.1 eV per atom above the lowest, with another gap and another ranking of the magnetic orders. In our tests, r²SCAN's volumes for metals with moments on plutonium ran from 6% too small to 10% too large.", "The ground state's moments on plutonium are the spins alone, without the orbital moments that spin–orbit coupling brings. The real moments on plutonium, and their order, may be quite different, and in many such metals they vanish.", "DFT can miss strong correlation in the 5f bands of plutonium, so the real states at the Fermi level may be quite different.", "r²SCAN can give a metal moments that are too large, or that the real one lacks, and can choose the wrong order."], "caution": "The crystal's structure or ground state is in some doubt; see the notes after the results.", "values": {"sites": {"Ir1": {"isomer_shift_mm_per_s": -0.67, "quadrupole_splitting_mm_per_s": 2.17, "Vzz_1e21_V_per_m2": 14.1, "asymmetry": {"from": 0.01, "to": 0.03}, "Vzz_axis": "at right angles to c", "contact_hyperfine_field_T": null}, "Ir2": {"isomer_shift_mm_per_s": {"from": -0.38, "to": -0.36}, "quadrupole_splitting_mm_per_s": {"from": 1.54, "to": 1.63}, "Vzz_1e21_V_per_m2": {"from": 9.9, "to": 10.5}, "asymmetry": {"from": 0.21, "to": 0.25}, "Vzz_axis": "along c", "contact_hyperfine_field_T": null}}, "mean_isomer_shift_mm_per_s": -0.52}, "structure": {"cell": {"a": 6.99, "c": 3.837}, "sites": [["Pu", "1a", 0, 0, 0], ["Ir", "3j", 0.5328, 0.4672, 0], ["Ir", "3k", 0.1987, 0.8013, 0.5], ["Si", "1c", "1/3", "2/3", 0], ["Si", "3k", 0.8023, 0.1977, 0.5]], "relaxed_in": "r²SCAN", "starting_structure": "a calculated one from the Alexandria database"}, "ground_state": {"method": "r²SCAN", "program": "dft", "energy_above_hull_meV_per_atom": 0, "magnetic_order": "antiferromagnetic"}, "notes_on_the_results": {"notes": ["The parameters are for atoms at rest. Velocities are for the γ ray of 73 keV. The splitting has the sign of eQVzz, for the ground level's tabulated quadrupole moment Q of +751 mb (Stone, IAEA, INDC(NDS)-0833, 2021). A site's number counts its element's sites in the structure's order.", "At Ir1 the calculation gives a contact hyperfine field of size 0.3 T.", "At Ir2 the calculation gives a contact hyperfine field of zero.", "By Löwdin's projections in the DFT code, Ir1's d orbitals hold 8.05 electrons, and dxy + dx²−y² − (dxz + dyz)/2 − dz² is +0.06, with z along the axis of Vzz; Ir2's d orbitals hold 8.07 electrons, and dxy + dx²−y² − (dxz + dyz)/2 − dz² is −0.06, with z along the axis of Vzz. These counts move charge from anions to cations, so they compare only between sites with like neighbours, and to about 0.03 electron. A positive imbalance makes Vzz more positive, but uneven p orbitals, which aren't counted, often outweigh it.", "The isomer shift is against Ir metal, from the density at the nucleus by a straight line that is fitted to the measured shifts of 7 sites. So few sites make the known error itself unsure, and five of them are complex ions, which we calculated in salts of our own choice.", "The remaining notes are on the crystal's structure and ground state.", "In its magnetic order, a distortion shifts atoms by up to 0.01 Å, which is averaged out in the structure that is given."]}, "run_times": {"this_property": ["r²SCAN single point with electric field gradients (22 atoms, 576 k-points, spin-polarised): 2.0 min on 16 vCPUs (Intel Xeon).", "r²SCAN single point with electric field gradients on a coarser k-mesh as a check (22 atoms, 256 k-points, spin-polarised): 1.8 min on 16 vCPUs (Intel Xeon).", "r²SCAN single point (22 atoms, 384 k-points, spin-polarised): 2.5 min on 16 vCPUs (Intel Xeon).", "Together these used 1.7 vCPU-hours."]}}